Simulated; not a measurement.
{"formula": "K3(CO3)F", "space_group": "R-3c", "property": "electronic permittivity and Born charges", "method": {"name": "HSE06 perturbation theory, with the ions held, on the structure from r²SCAN", "program": "dft", "known_error": "In our tests of HSE06 on 19 crystals without moments, the electronic permittivity was typically 2% from the measured one, and at worst 35% too low."}, "notes": ["The indices and the reflectance, at normal incidence, hold well below the gap and above the vibrations, and the polarisability is by Clausius and Mossotti's relation. A single permittivity is a mean over directions, and the single index and the reflectance follow from the mean electronic permittivity. The principal indices are listed lowest first, and the birefringence is their spread.", "Tensors have x along a and y in the plane of a and b, and a Born tensor is that of the atom at its site's listed position, with a row for each direction of the field.", "The structure's stability wasn't tested in HSE06.", "The remaining notes are on the crystal's structure and ground state.", "The gap in r²SCAN is typically 20 to 30% too narrow, by our tests."], "structure": {"cell": {"a": 7.421, "c": 16.106}, "sites": [["K", "18e", 0.4305, 0, 0.25], ["C", "6a", 0, 0, 0.25], ["O", "18e", 0.8254, 0, 0.25], ["F", "6b", 0, 0, 0]], "relaxed_in": "r²SCAN", "starting_structure": "a measured one from the Crystallography Open Database"}, "values": {"electronic_permittivity": 2.15, "refractive_index": 1.47, "principal_refractive_indices": [1.41, 1.494, 1.494], "birefringence": 0.084, "reflectance_below_the_gap": 0.036, "electronic_polarisability_Å3_per_formula_unit": 8.48, "electronic_permittivity_tensor": [[2.23, 0, 0], [0, 2.23, 0], [0, 0, 1.99]], "born_charges_e": [{"site": "K", "mean": 1.17, "tensor": [[1.25, 0, 0], [0, 1.12, -0.02], [0, 0.03, 1.15]]}, {"site": "C", "mean": 2.02, "tensor": [[2.97, 0, 0], [0, 2.97, 0], [0, 0, 0.12]]}, {"site": "O", "mean": -1.45, "tensor": [[-2.38, 0, 0], [0, -1.16, -0.03], [0, -0.02, -0.82]]}, {"site": "F", "mean": -1.18, "tensor": [[-1.21, 0.02, 0], [-0.02, -1.21, 0], [0, 0, -1.1]]}]}, "ground_state": {"method": "r²SCAN", "program": "dft", "energy_above_hull_meV_per_atom": 3, "magnetic_order": "none"}, "run_times": {"this_property": ["HSE06 single point (16 atoms, 16 k-points): 10 s on 16 vCPUs (AMD EPYC).", "HSE06 DFPT permittivity and Born charges with their ground state (16 atoms, 16 k-points, further k-points of its own for the field's response): 31 s on 16 vCPUs (AMD EPYC).", "Together these used 11 vCPU-minutes."]}}